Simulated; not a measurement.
{"formula": "Cs3Cu2CdCl9", "space_group": "C2/m", "property": "relaxed structure and formation energy", "method": {"name": "r²SCAN+U+rVV10 (U = 3 eV on Cu)", "program": "dft", "known_error": "On oxides, oxysalts and halides of mono- and divalent Cu in our tests, each left out of the fit of its elements' energies, it missed measured formation enthalpies by 0.02 eV per atom on average. Its competing phases and elements may have used any of our builds. Put on one zero, their energies agreed within 0.13 meV per atom in nine of ten, but about one magnetic run in fifty ended in another state."}, "notes": ["A learned potential took the relaxation's first steps, and DFT finished it. No distortion of lower symmetry was looked for, except any that an order of spins or orbitals brings, so the crystal may be unstable against one.", "The hull is built from a list of measured and predicted phases of these elements, in the same method. Most of those were relaxed by a learned potential and then loosely by DFT, which in a few left the potential's cell as it was.", "The energies of the metals with a U, and of O₂, F₂ and Cl₂, each have a shift that is fitted to measured formation enthalpies.", "A label such as Cs1 counts that element's sites, in the structure's order.", "The formation energy is relative to bcc Cs, Cu's fitted energy, hcp Cd and Cl₂'s fitted energy.", "Our list of phases has no other structure of this formula, so none was compared.", "In our tests on five chlorides and bromides, the gap in r²SCAN with a U was up to 1.5 eV too narrow.", "r²SCAN+U+rVV10 can choose the wrong magnetic order, or give one to a crystal that really has none.", "With a U, an order of the d orbitals can distort a crystal far more than it really does."], "caution": "Some of these results are doubtful; see the notes after them.", "values": {"formation_energy_eV_per_atom": -1.509, "energy_above_hull_meV_per_atom": 41, "band_gap_eV": 0.64, "gap_is_direct": false, "least_direct_gap_eV": 0.91, "density_g_per_cm3": 4.07, "volume_Å3_per_atom": 26.05, "magnetic_order": "antiferromagnetic", "kind_of_order_is_decided_in_this_method": true, "net_moment_μB_per_formula_unit": 0.0, "dimensions_of_bonding": 3, "is_polar": false, "nearest_neighbours_Å": {"Cu–Cl": 2.3, "Cd–Cl": 2.46, "Cs–Cl": 3.47}, "neighbours": {"Cs1 and Cs2": "12 Cl at 3.47 to 3.70 Å [CsCl₁₂ cuboctahedron]", "Cu": "6 Cl (5 at 2.30 to 2.51 and 1 at 3.09 Å) [CuCl₆ octahedron, uneven bonds, angles 83 to 95°]", "Cd": "6 Cl (2 at 2.46 and 4 at 2.71 Å) [CdCl₆ octahedron, uneven bonds, angles 86 to 94°]", "Cl1 and Cl2": "2 Cu at 2.41 to 2.51 Å (180° apart) and 4 Cs at 3.47 to 3.68 Å", "Cl3": "1 Cd at 2.46 Å, 1 Cu at 3.09 Å (Cd–Cl–Cu 180°) and 4 Cs (3 at 3.47 and 1 at 3.56 Å)", "Cl4": "1 Cu at 2.30 Å, 1 Cd at 2.71 Å (Cu–Cl–Cd 172°) and 4 Cs at 3.58 to 3.70 Å"}, "lowest_mixture_of_other_formulas": [{"formula": "CsCuCl3", "space_group": "P6_122", "share_of_atoms": 0.667, "formation_energy_eV_per_atom": -1.427, "structure_is_from": "the Materials Project"}, {"formula": "CsCdCl3", "space_group": "P6_3/mmc", "share_of_atoms": 0.333, "formation_energy_eV_per_atom": -1.796, "structure_is_from": "the Materials Project"}], "energy_above_that_mixture_meV_per_atom": 41}, "structure": {"cell": {"a": 12.785, "b": 6.939, "c": 8.839, "beta": 94.63}, "sites": [["Cs", "2a", 0, 0, 0], ["Cs", "4i", 0.3377, 0, 0.6658], ["Cu", "4i", 0.3399, 0, 0.1473], ["Cd", "2c", 0, 0, 0.5], ["Cl", "2b", 0, 0.5, 0], ["Cl", "4e", 0.25, 0.25, 0], ["Cl", "4i", 0.1511, 0, 0.3444], ["Cl", "8j", 0.099, 0.2669, 0.6831]], "relaxed_in": "r²SCAN+U+rVV10 (U = 3 eV on Cu)", "before_relaxation": {"source": "a calculated one from the Alexandria database", "space_group": "P-3m1", "cell": {"a": 7.194, "c": 8.837}, "sites": [["Cs", "1a", 0, 0, 0], ["Cs", "2d", "1/3", "2/3", 0.3344], ["Cu", "2d", "1/3", "2/3", 0.8443], ["Cd", "1b", 0, 0, 0.5], ["Cl", "3e", 0.5, 0, 0], ["Cl", "6i", 0.1728, 0.8272, 0.6776]]}}, "notes_on_the_results": {"notes": ["The crystal's relaxation began in space group P-3m1 with 15 atoms in the primitive cell, and didn't keep that symmetry.", "Through its 6 Cl, Cu shares corners with 3 Cu (Cu–Cl–Cu 180°) and 3 Cd. Through its 6 Cl, Cd shares corners with 6 Cu. That count leaves out Cs.", "Occupations of the d shells' natural orbitals, out of 1 for each spin, with U = 3 eV on Cu: Cu, majority 1.00 × 3, 0.99 × 2 and minority 1.00 × 3, 0.99, 0.48.", "The electrons with a U may settle in several states, and this is the lowest that a search found in this cell. The orbitals with a U have less symmetry than the starting structure, and the atoms were free to follow.", "The band gap is indirect, from the zone-boundary point k = (0, 0, 0.5) to a point near k = (0, 0.52, 0.5). The least direct gap lies at a point near k = (0.01, 0.43, −0.27). Here k is in the reciprocal axes of the conventional cell."]}, "run_times": {"relaxation_and_ground_state": ["The learned potential PET-MAD, first guess at the structure, which DFT may not use (15 atoms): 12 s on 4 vCPUs (Intel Xeon).", "r²SCAN+U+rVV10 single point, 12 runs (15 atoms): from 5 s (4×4×4 k-mesh, light settings) to 75 s (36 k-points, spin-polarised) on 4 vCPUs, summing to 6.6 min.", "r²SCAN+U+rVV10 single point, 29 runs (spin-polarised): from 10 s (15 atoms, 48 k-points, light settings) to 2.2 min (30 atoms, 144 k-points) on 16 vCPUs, summing to 13 min.", "r²SCAN+U+rVV10 search for the lowest filling of the orbitals, 3 runs (15 atoms, 9 k-points, spin-polarised, light settings): 45 s to 1.9 min each on 4 vCPUs, summing to 3.5 min.", "r²SCAN+U+rVV10 relaxation, 4 runs (spin-polarised): from 25 s (15 atoms, 135 k-points, 4 steps) to 1.8 min (30 atoms, 60 k-points, 9 steps) on 16 vCPUs (Intel Xeon), summing to 4.6 min.", "r²SCAN+U+rVV10 single point with band energies, 3 runs (15 atoms, 120 k-points, spin-polarised): from 20 s (bands at 15 k-points) to 92 s (bands at 37 k-points) on 16 vCPUs, summing to 2.8 min.", "Together these used 6.2 vCPU-hours."]}}